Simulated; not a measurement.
{"formula": "C9H8N2S", "space_group": "P4_3", "property": "band gap under pressure", "method": {"name": "r²SCAN+rVV10, from cells of slightly less and more volume with the shape and atoms relaxed, at 0 K", "program": "dft", "known_error": "In our tests of r²SCAN on nine mostly stiff crystals without moments, the gap's dE/d ln V was on average 1.0 eV from the measured one and its dE/dP 7 meV per GPa, though a soft crystal's error per GPa can be many times that."}, "notes": ["Its molecules, chains or layers are only weakly bound to one another, so the modulus, and any slope per GPa, is rough.", "The remaining notes are on the crystal's structure and ground state.", "In a crystal of molecules, the gap in r²SCAN+rVV10 was typically 35 to 45% narrower than by G₀W₀ in our tests."], "caution": "Some of these results are doubtful; see the notes after them.", "values": {"gap_slope_with_pressure_meV_per_GPa": -64.2, "gap_slope_with_log_volume_eV": 0.83, "least_direct_gap_slope_with_log_volume_eV": 0.96, "hydrostatic_bulk_modulus_GPa": 12.9}, "structure": {"cell": {"a": 11.83, "c": 5.66}, "sites": [["C", "4a", -0.0031, 0.3384, 0.0079], ["C", "4a", 0.0026, 0.2108, 0.5964], ["C", "4a", 0.0764, 0.8143, 0.2707], ["C", "4a", 0.079, 0.7496, 0.4764], ["C", "4a", 0.077, 0.3645, 0.8336], ["C", "4a", 0.0782, 0.2995, 0.6266], ["C", "4a", 0.1566, 0.4578, 0.8677], ["C", "4a", 0.1682, 0.5182, 0.0718], ["C", "4a", 0.2927, 0.5751, 0.75], ["H", "4a", 0.0074, 0.612, 0.6687], ["H", "4a", 0.0048, 0.1612, 0.4352], ["H", "4a", 0.1357, 0.8829, 0.2459], ["H", "4a", 0.1404, 0.7678, 0.6136], ["H", "4a", 0.1246, 0.5095, 0.2381], ["H", "4a", 0.139, 0.3191, 0.4892], ["H", "4a", 0.307, 0.414, 0.4332], ["H", "4a", 0.3746, 0.6082, 0.4405], ["N", "4a", 0.2276, 0.4907, 0.6853], ["N", "4a", 0.3697, 0.6267, 0.614], ["S", "4a", 0.2696, 0.6214, 0.0402]], "relaxed_in": "r²SCAN+rVV10", "starting_structure": "a measured one from the Crystallography Open Database"}, "ground_state": {"method": "r²SCAN+rVV10", "program": "dft", "energy_above_hull_meV_per_atom": 196, "band_gap_eV": 2.84, "magnetic_order": "none"}, "notes_on_the_results": {"notes": ["With 2% less and more volume (steps of 0.02 in ln V), and the shape and atoms relaxed, the pressure changes by +0.28 and −0.24 GPa, which is a bulk modulus of 12.9 GPa. Each 1% of volume changes a by 0.31% and c by 0.37%.", "The r²SCAN+rVV10 gap changes by −17 meV when squeezed and by +16 meV when stretched, so dE/d ln V is 0.83 eV and dE/dP is −64.2 meV per GPa.", "The least direct gap changes by −20 meV when squeezed and by +19 meV when stretched, so its dE/d ln V is 0.96 eV and its dE/dP is −74.5 meV per GPa.", "Its elastic constants didn't settle whether the structure is mechanically stable, and these results are for it with its symmetry kept.", "A slope of under 1 eV in the volume is within the method's error, so even its sign is unsure.", "The remaining notes are on the crystal's structure and ground state.", "Its volume ends 6% smaller than in the measured structure from which it began. The calculation leaves out thermal and zero-point expansion."]}, "run_times": {"this_property": ["r²SCAN+rVV10 relaxation in a fixed cell, 7 runs (80 atoms, 72 k-points): from 38 s (1 step) to 2.6 min (10 steps) on 16 vCPUs (Intel Xeon), summing to 11 min.", "r²SCAN+rVV10 single point with band energies, 3 runs (80 atoms, 12 k-points, bands at 20 k-points): 17 to 43 s each on 16 vCPUs (Intel Xeon), summing to 86 s.", "Together these used 3.2 vCPU-hours."]}}